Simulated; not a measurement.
{"formula": "HfAu6Zn6", "space_group": "P6/mmm", "property": "orbital make-up of the electronic states", "method": {"name": "r²SCAN, with Löwdin's projections of the states", "program": "our DFT code", "known_error": "In our tests on 61 crystals, our DFT code and VASP agreed within 0.05 eV on a centre and 1 point on a share nine times in ten, but another choice of orbitals often changes a share by 10 to 60% of itself, and typically moves a centre by 0.1 eV, or by 0.3 for an early metal's d and 0.7 for a metal's p."}, "notes": ["Our DFT code projects the states on free atoms' orbitals, made orthogonal by Löwdin's method, and our own script averages over energy, so counts and shares are approximate.", "A shell's centre is the mean energy of the middle 80% of its filled states, over all its element's atoms, and its marks are the means around their 10% and 90% points. Its count includes its share of the bonds, so a formally empty shell has one too.", "In our tests against measurement (in arXiv:1505.05245 and arXiv:2007.11150), r²SCAN put the d states of Zn and Cd 1.6 to 3.2 eV too high.", "Energies are from the Fermi level, and states are counted down to −12 eV, or −17 for Hf 5d and Zn 3d. A shell may have gaps between its marks, so its centre is a mean and needn't be a level. Weight in a distant band can pull a mark far out, and the centre too.", "Densities of states are of both spins, and are converged to about 5%, except beside narrow peaks and in dips. Those at the Fermi level are averaged over about 0.1 eV, so beside a steep edge they take in its tail.", "These states are calculated without spin–orbit coupling, which would split Au 5d and Hf 5d."], "caution": "Some of these results are doubtful; see the notes after them.", "values": {"filled_shells": {"Hf 5d": {"electrons_per_atom": 3.3, "centre_eV": -3.1, "lower_mark_eV": -7.3, "upper_mark_eV": -0.5}, "Au 5d": {"electrons_per_atom": 9.7, "centre_eV": -5.16, "lower_mark_eV": -7.1, "upper_mark_eV": -3.6}, "Zn 3d": {"electrons_per_atom": 10.0, "centre_eV": -7.99, "lower_mark_eV": -8.6, "upper_mark_eV": -6.9}}, "states_at_the_fermi_level_per_eV_per_atom": 0.21, "mean_states_per_eV_per_atom_in_ranges_from_the_fermi_level": {"−1.5 to 0 eV": 0.28, "−0.3 to 0 eV": 0.21, "0 to 0.3 eV": 0.23, "0 to 1.5 eV": 0.35}, "shares_at_the_fermi_level_percent": {"Hf 5d": 27, "Au 5d": 12, "Zn 3d": 1, "the rest": 60}, "states_at_the_fermi_level_per_eV_per_atom_of_its_element": {"Hf 5d": 0.73, "Au 5d": 0.053, "Zn 3d": 0.004}}, "structure": {"cell": {"a": 5.178, "c": 8.999}, "sites": [["Hf", "1a", 0, 0, 0], ["Au", "2c", "1/3", "2/3", 0], ["Au", "2d", "1/3", "2/3", 0.5], ["Au", "2e", 0, 0, 0.3314], ["Zn", "6i", 0.5, 0, 0.2507]], "relaxed_in": "r²SCAN", "starting_structure": "a calculated one from the Alexandria database"}, "ground_state": {"method": "r²SCAN", "program": "our DFT code", "energy_above_hull_meV_per_atom": 19, "magnetic_order": "none"}, "notes_on_the_results": {"notes": ["Within 1.5 eV of the Fermi level the density of states, per eV and atom and averaged over about 0.1 eV, is highest (0.46) at +0.70 eV. Within 1.5 eV of the Fermi level it is lowest (0.19) at −0.05 eV.", "The rest of the states lies in shells that aren't named, such as most elements' outer s, or in no orbital, as between the atoms. At the Fermi level it is so large that the named shells are a poor description. Most metals' empty p shells aren't projected on, so their neighbours' counts and shares take in part of that weight."]}, "run_times": {"this_property": ["Our DFT code, r²SCAN single point with density of states (13 atoms, 256 k-points, 1,800-point k-mesh for the density of states): 21 s on 16 vCPUs (AMD EPYC)."]}}